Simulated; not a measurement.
{"fragment": "AlCl2I", "formula": "AlCl2I", "face": "Al₃Sc(111)", "about": "Part of a network of reactions for the thermal atomic layer deposition of Al3Sc on itself. The slab was cut from the crystal at rev-vdW-DF2's lattice (a = 4.094 Å), and is 7.3 Å thick, with its lowest 50% of atoms held and Al and Sc outermost. In rev-vdW-DF2 it had the lowest surface energy of 9 endings of 5 low-index faces that aren't polar, each in its smallest cell, at chemical potentials midway between those of the film's equilibria with its two neighbouring solids. In rev-vdW-DF2's tests of this slab with Cl, CO and an adatom, a finer k-mesh than the energies' moved an energy of adsorption by up to 0.03 eV (2.3%), a wider cell (where the site was the same) by 0.04 eV (2.8%), and more held layers by 0.11 eV (7.6%), where the percentages are of those energies' mean size.", "method": "Plane-wave PAW DFT. rev-vdW-DF2 made the structures and vibrations, from starts that learned potentials proposed, and r²SCAN+rVV10, optB88-vdW and RPBE are single points on those structures. optB88-vdW is close kin to rev-vdW-DF2, so their agreement shows little, and RPBE has no dispersion, so it binds large fragments too weakly. A star marks what is adsorbed. Each fragment is alone in its cell on a clean face, where a film that grows is crowded and rough. Energies are electronic, with no zero-point energy unless they say so. The slab is Al48Sc16, with its lowest 32 atoms held, in a cell of 1.16 nm² by 25 Å, with a dipole correction. Its k-mesh is 2×2 shifted for structures and 3×3 shifted for energies, which are extrapolated from a Gaussian smearing of 0.2 eV. Each energy had a search for lower electronic states. rev-vdW-DF2's also tested for a magnet, and the other methods have spin only where it found one. Free molecules and solids were relaxed in rev-vdW-DF2 too, in cells and meshes of their own, and each method has one cutoff for them and the slab. Atoms count as bonded within 1.22 times the sum of their covalent radii plus 0.1 Å, and hollows of different stacking aren't told apart. Wavenumbers are with the slab held still, so by the reduced mass the stretch of a bond to one of its atoms is too low, by up to about half where that atom is much the lighter.", "search": "The learned potential PET-MAD relaxed 112 starts, which were made by docking it at random sites. It then tried 64 changes to the lowest. Another learned potential relaxed 144 more starts. DFT relaxed 5 of the proposed structures.", "known_errors": ["Against 9 binding energies of H, O and small molecules on Ru, Rh and Ir, derived from measurements, the mean absolute error was 0.33 eV (29% of the mean size) in rev-vdW-DF2, 0.49 (43%) in r²SCAN+rVV10, 0.33 (29%) in optB88-vdW and 0.29 (25%) in RPBE. In rev-vdW-DF2, all of them were too strong. RPBE's error is mostly that of NH₃ and two alkanes, which it binds too weakly or not at all. In rev-vdW-DF2, 7 differences between them of over 0.2 eV (0.61 on average) were 25% off, and 100% had the right sign. So rev-vdW-DF2 missed our pass mark (0.2 eV and 25%, with differences under 50% off and 85% right in sign). Trends between faces are barely tested. No measured case had a halogen, a precursor or a large ligand, or was on Mo or a compound.", "In all 26 whole reactions that were checked against tabulated enthalpies (of metal halides, carbonyls and RuO₄), all four methods put the way from the gaseous precursor to the film too far uphill, by a mean 1.6 to 1.9 eV a molecule (47% to 57% of the mean size). Their spread doesn't show this error, and how it's shared among the steps is unknown.", "A random 75 early fragments were searched again, about three times as hard and from another seed. In rev-vdW-DF2 that found a state over 0.1 eV lower (3% of a mean formation energy) in 6 of them, by at most 0.8 eV. The larger ones among them had had about 50 to 65 starts on PET-MAD, where later ones have 112."], "first_starts_that_became_something_else_on_PET-MAD": {"AlClI* + Cl*": 6, "AlCl2* + I*": 3, "AlCl* + Cl* + I*": 2, "Al* + 2 Cl* + I*": 1}, "adsorption_energy_eV": {"reaction": "AlCl2I(g) → AlCl2I*", "rev-vdW-DF2": -2.18, "r²SCAN+rVV10": -2.24, "optB88-vdW": -2.21, "RPBE": -1.19, "range": "1.05 eV, 54% of their mean size (0.06 eV without RPBE)", "signs": "agree"}, "formation_energy_eV": {"reaction": "Al(solid) + 2 HCl(g) + HI(g) → AlCl2I* + 1.5 H2(g)", "rev-vdW-DF2": -5.08, "r²SCAN+rVV10": -5.26, "optB88-vdW": -5.37, "RPBE": -4.0, "range": "1.37 eV, 28% of their mean size (0.29 eV without RPBE)", "signs": "agree"}, "desorption": {"about": "Whole, by detailed balance with an ideal gas, assuming that every collision sticks with no barrier, on 15 sites a nm². It may react sooner. The adsorbate's atoms vibrate harmonically on a rigid slab, with imaginary modes and those under 50 cm⁻¹ raised to that, which understates the entropy of what is loosely bound.", "°C": [200, 300, 400], "rev-vdW-DF2_zero_point_change_on_adsorbing_eV": 0.0, "free_energy_of_adsorption_at_10_Pa_eV": {"rev-vdW-DF2": [-0.89, -0.64, -0.38], "r²SCAN+rVV10": [-0.95, -0.7, -0.44], "optB88-vdW": [-0.92, -0.66, -0.41], "RPBE": [0.1, 0.35, 0.61]}, "log10_rate_constant_per_s": {"rev-vdW-DF2": [-5.8, -1.9, 0.8], "r²SCAN+rVV10": [-6.4, -2.4, 0.3], "optB88-vdW": [-6.0, -2.1, 0.6], "RPBE": [4.8, 6.8, 8.2], "range": [11.2, 9.2, 7.9], "range_without_RPBE": [0.6, 0.5, 0.5]}}, "in_rev-vdW-DF2": {"bonded": "Al to 2 Al and 1 Sc; Cl to 1 Sc; I to 1 Al and 1 Sc", "bonds_to_the_slab_Å": {"Al1–Al(s)": [2.6, 3.11], "Al1–Sc(s)": [3.1], "Cl3–Sc(s)": [2.65], "I4–Sc(s)": [3.07], "I4–Al(s)": [3.21]}, "own_bonds_Å": {"Al1–Cl2": 2.13, "Al1–Cl3": 2.24, "Al1–I4": 2.79}, "bader_charge_e": -0.99, "bader_charges_e": {"Al1": 1.28, "Cl2": -0.81, "Cl3": -0.82, "I4": -0.65}, "work_function_eV": {"clean": 4.43, "with_it": 4.97}, "d_band_centre_of_the_bonded_atoms_when_clean_eV": 1.95, "largest_move_of_a_slab_atom_Å": 0.22, "wavenumbers_cm-1": "24 40 46 57 75 77 97 145 172 228 365 488", "poses_and_their_eV_above_it_on_the_structures_mesh": [["Al to 2 Al and 1 Sc; Cl to 1 Sc; I to 1 Al and 1 Sc", 0.0], ["Al to 3 Al; Cl to 1 Sc (×2); I to 1 Sc", 0.27]], "structure_Å": "Al1 0.00 0.00 2.22; Cl2 -1.31 -0.54 3.81; Cl3 0.72 2.08 2.64; I4 2.05 -1.87 2.57; Sc(s) 0.42 2.13 0.01; Al(s) -1.08 -0.40 -0.11; Al(s) 1.92 -0.27 -0.21; Sc(s) 3.26 -2.83 -0.08"}, "doubts": ["Some of these results are doubtful; see the notes after them."], "notes_on_the_results": {"doubts": ["In DFT 1 of its 5 starts didn't stay whole, and the lowest of those became AlCl2* + I*, so this minimum may be a high and short-lived one, whose energy is no guide to how strongly the face binds it."]}, "run_times": ["a search for a fragment's poses with the learned potential PET-MAD (68 atoms): 387 s on 16 vCPUs (AMD EPYC).", "relaxations with a learned potential, and not DFT (68 atoms): 15 s on one shared H100.", "rev-vdW-DF2 relaxation of a slab, 6 runs (64 to 68 atoms): 17 to 134 s each on 16 vCPUs (AMD EPYC).", "rev-vdW-DF2 single point on a slab, with a search for lower electronic states, 3 runs (64 to 68 atoms): 14 to 188 s each on 16 vCPUs (AMD EPYC).", "r²SCAN+rVV10 single point on a slab, with a search for lower electronic states, 2 runs (64 to 68 atoms): 59 to 108 s each on 16 vCPUs (AMD EPYC).", "optB88-vdW single point on a slab, with a search for lower electronic states, 2 runs (64 to 68 atoms): 23 to 43 s each on 16 vCPUs (AMD EPYC).", "RPBE single point on a slab, with a search for lower electronic states, 2 runs (64 to 68 atoms): 12 to 20 s each on 16 vCPUs (AMD EPYC).", "rev-vdW-DF2 force constants of an adsorbate by finite differences in the DFT code (68 atoms): 257 s on 16 vCPUs (AMD EPYC)."]}